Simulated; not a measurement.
{"formula": "FeNiZn2", "space_group": "P4/mmm", "property": "relaxed structure and formation energy", "method": {"name": "r²SCAN", "program": "dft", "known_error": "On magnetic metals in our tests, it missed measured formation enthalpies by 0.08 eV per atom and volumes by 2% on average. Its competing phases and elements may have used any of our builds. Put on one zero, their energies agreed within 0.13 meV per atom in nine of ten, but about one magnetic run in fifty ended in another state."}, "notes": ["A learned potential took the relaxation's first steps, and DFT finished it. No distortion of lower symmetry was looked for, except any that an order of spins or orbitals brings, so the crystal may be unstable against one.", "The hull is built from a list of measured and predicted phases of these elements, in the same method. Most of those were relaxed by a learned potential and then loosely by DFT, which in a few left the potential's cell as it was.", "In our tests the cohesive energies of 22 transition metals missed by 0.4 eV per atom on average, and a compound carries its elements' errors in proportion.", "The states at the Fermi level are averaged over about 0.1 eV.", "The formation energy is relative to ferromagnetic bcc Fe, ferromagnetic fcc Ni and hcp Zn.", "Our list of phases has no other structure of this formula, so none was compared.", "r²SCAN puts the magnetic metals Cr, Fe and Co too low in energy beside many of their compounds, so one that has been made can seem unstable, most of all where that element is among its competing phases. In our tests, the formation energies of CoSb, Co₂P, Zr₂Co, HfCo₂, FeGe, FeSi and Cr₃Si lay about 0.1 to 0.2 eV per atom above measured ones, but those of Pt's alloys with Cr or Fe (CrPt₃, FePt, FePt₃ and Fe₃Pt) lay about as far below.", "r²SCAN can give a metal moments that are too large, or that the real one lacks, and can choose the wrong order."], "caution": "Some of these results are doubtful; see the notes after them.", "values": {"formation_energy_eV_per_atom": -0.11, "energy_above_hull_meV_per_atom": 57, "cohesive_energy_eV_per_atom": 3.18, "band_gap_eV": 0.0, "states_at_fermi_level_per_eV_per_atom": 0.41, "unenhanced_sommerfeld_coefficient_mJ_per_K2_per_mol_of_atoms": 0.96, "density_g_per_cm3": 8.41, "volume_Å3_per_atom": 12.11, "magnetic_order": "ferromagnetic", "kind_of_order_is_decided_in_this_method": false, "net_moment_μB_per_formula_unit": 2.52, "dimensions_of_bonding": 3, "is_polar": false, "nearest_neighbours_Å": {"Ni–Zn": 2.49, "Fe–Fe": 2.61}, "neighbours": {"Fe": "4 Fe at 2.61 Å and 8 Zn at 2.63 Å [cuboctahedron]", "Ni": "8 Zn at 2.49 Å and 4 Ni at 2.61 Å [cuboctahedron]", "Zn": "4 Ni at 2.49 Å, 4 Zn at 2.61 Å and 4 Fe at 2.63 Å [cuboctahedron]"}, "shortest_distances_of_other_pairs_Å": {"Fe–Ni": 3.55}, "lowest_mixture_of_other_formulas": [{"formula": "Ni16Zn53", "space_group": "Cmce", "share_of_atoms": 0.497, "formation_energy_eV_per_atom": -0.201, "structure_is_from": "the Materials Project"}, {"formula": "Fe15Ni", "space_group": "Pm-3m", "share_of_atoms": 0.267, "formation_energy_eV_per_atom": -0.029, "structure_is_by_analogy": true}, {"formula": "NiZn", "space_group": "P4/mmm", "share_of_atoms": 0.236, "formation_energy_eV_per_atom": -0.254, "structure_is_from": "the Materials Project"}], "energy_above_that_mixture_meV_per_atom": 57}, "structure": {"cell": {"a": 2.613, "c": 7.096}, "sites": [["Fe", "1a", 0, 0, 0], ["Ni", "1b", 0, 0, 0.5], ["Zn", "2h", 0.5, 0.5, 0.264]], "relaxed_in": "r²SCAN", "before_relaxation": {"source": "a calculated one from the Alexandria database", "space_group": "P4/mmm", "cell": {"a": 2.646, "c": 7.113}, "sites": [["Fe", "1a", 0, 0, 0], ["Ni", "1b", 0, 0, 0.5], ["Zn", "2h", 0.5, 0.5, 0.2605]]}}, "notes_on_the_results": {"notes": ["The magnetic order is undecided, since the lowest states are too close to rank with confidence."]}, "run_times": {"relaxation_and_ground_state": ["The learned potential PET-OMat, first guess at the structure, which DFT may not use (4 atoms): 11 s on 4 vCPUs (AMD EPYC).", "r²SCAN single point, 9 runs: from 8 s (4 atoms, 968 k-points, light settings) to 27 s (8 atoms, 1,125 k-points, spin-polarised) on 4 vCPUs (AMD EPYC), summing to 2.2 min.", "r²SCAN single point, 5 runs (spin-polarised): from 13 s (16 atoms, 256 k-points, light settings) to 23 s (16 atoms, 450 k-points) on 16 vCPUs (AMD EPYC), summing to 82 s.", "r²SCAN relaxation (4 atoms, 768 k-points, spin-polarised, 6 steps): 14 s on 4 vCPUs (AMD EPYC).", "r²SCAN relaxation, 4 runs (spin-polarised): from 14 s (8 atoms, 400 k-points, 6 steps) to 30 s (16 atoms, 192 k-points, 8 steps) on 16 vCPUs (AMD EPYC), summing to 86 s.", "r²SCAN single point, 2 runs (8 atoms, spin-polarised, light settings): 33 s (512 k-points) and 38 s (486 k-points) on 4 vCPUs (AMD EPYC).", "r²SCAN single point with band energies (4 atoms, 4,332 k-points, bands at 381 k-points, spin-polarised): 13 s on 16 vCPUs (AMD EPYC).", "Together these used 63 vCPU-minutes."]}}